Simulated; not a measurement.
{"formula": "C8H20ClLiO8", "space_group": "C2/c", "property": "relaxed structure and formation energy", "method": {"name": "r²SCAN+rVV10", "program": "dft", "known_error": "On molecular and organic crystals with hydrogen in our tests, none with a Hubbard U, it put 14 formation energies 0.1 eV per atom below their measured enthalpies, and made volumes 5% too small, on average. Its competing phases and elements may have used any of our builds. Put on one zero, their energies agreed within 0.13 meV per atom in nine of ten, but about one magnetic run in fifty ended in another state."}, "notes": ["A learned potential took the relaxation's first steps, and DFT finished it. No distortion of lower symmetry was looked for, except any that an order of spins or orbitals brings, so the crystal may be unstable against one.", "The hull is built from a list of measured and predicted phases of these elements, in the same method. Most of those were relaxed by a learned potential and then loosely by DFT, which in a few left the potential's cell as it was.", "The formation energy leaves out zero-point energy, which matters with so much hydrogen.", "The cohesive energy is relative to free atoms, and not to free molecules.", "An organic compound can lie far above the hull and still keep, since its bonds change only over high barriers.", "The groups are judged by their atoms' distances, and leave out bonds to metals.", "A label such as H1 counts that element's sites, in the structure's order.", "The formation energy is relative to bcc Li, H₂ molecules, graphite, O₂ molecules and Cl₂ molecules.", "Our list of phases has no other structure of this formula, so none was compared.", "In a crystal of molecules, the gap in r²SCAN+rVV10 was typically 35 to 45% narrower than by G₀W₀ in our tests."], "values": {"formation_energy_eV_per_atom": -0.397, "energy_above_hull_meV_per_atom": 428, "cohesive_energy_eV_per_atom": 3.93, "band_gap_eV": 6.29, "gap_is_direct": false, "least_direct_gap_eV": 6.34, "density_g_per_cm3": 1.49, "volume_Å3_per_atom": 8.4, "magnetic_order": "none", "covalent_groups_of_non_metals_per_formula_unit": {"C4H10O2": 2, "ClO4": 1}, "dimensions_of_bonding": 0, "is_polar": false, "nearest_neighbours_Å": {"H–C": 1.09, "C–O": 1.42, "O–Cl": 1.44, "Li–O": 2.03}, "neighbours": {"Li": "6 O (2 at 2.03, 2 at 2.09 and 2 at 2.25 Å) [LiO₆ octahedron, uneven bonds, angles 63 to 105°]", "H1, H2, H3, H4, H5, H6, H7, H8, H9 and H10": "1 C at 1.09 to 1.10 Å", "C1 and C2": "3 H at 1.09 to 1.10 Å and 1 O at 1.42 to 1.43 Å", "C3 and C4": "2 H at 1.09 to 1.10 Å (108 to 109° apart), 1 O at 1.42 Å and 1 C at 1.50 Å (O–C–C 108°)", "O1": "1 Cl at 1.46 Å and 1 Li at 2.25 Å", "O2": "1 Cl at 1.44 Å", "O3 and O4": "2 C at 1.42 to 1.43 Å (111 to 113° apart) and 1 Li at 2.03 to 2.09 Å", "Cl": "4 O (2 at 1.44 and 2 at 1.46 Å)"}, "lowest_mixture_of_other_formulas": [{"formula": "H2O", "space_group": "R-3", "share_of_atoms": 0.474, "formation_energy_eV_per_atom": -1.067, "structure_is_from": "the Materials Project"}, {"formula": "LiCl·2H2O", "space_group": "P2_1/c", "share_of_atoms": 0.21, "formation_energy_eV_per_atom": -1.355, "structure_is_by_analogy": true}, {"formula": "C", "share_of_atoms": 0.184}, {"formula": "CH4", "space_group": "I-43m", "share_of_atoms": 0.132, "formation_energy_eV_per_atom": -0.258, "structure_is_from": "the Materials Project"}], "energy_above_that_mixture_meV_per_atom": 428}, "structure": {"cell": {"a": 12.595, "b": 8.758, "c": 11.98, "beta": 105.07}, "sites": [["Li", "4e", 0, 0.0743, 0.25], ["H", "8f", 0.0182, 0.4281, 0.1278], ["H", "8f", 0.0209, 0.2744, 0.4731], ["H", "8f", 0.1099, 0.3616, 0.0466], ["H", "8f", 0.1041, 0.0321, 0.0182], ["H", "8f", 0.1557, 0.3732, 0.3039], ["H", "8f", 0.1922, 0.1232, 0.9443], ["H", "8f", 0.2068, 0.3063, 0.5831], ["H", "8f", 0.247, 0.3103, 0.2216], ["H", "8f", 0.2586, 0.0561, 0.304], ["H", "8f", 0.2438, 0.0261, 0.5449], ["C", "8f", 0.047, 0.3275, 0.0899], ["C", "8f", 0.1719, 0.0147, 0.9792], ["C", "8f", 0.1822, 0.2743, 0.2615], ["C", "8f", 0.2261, 0.1493, 0.3465], ["O", "8f", 0.049, 0.1444, 0.6791], ["O", "8f", 0.0842, 0.3388, 0.8221], ["O", "8f", 0.0902, 0.2161, 0.1766], ["O", "8f", 0.138, 0.0962, 0.3901], ["Cl", "4e", 0, 0.7561, 0.25]], "relaxed_in": "r²SCAN+rVV10", "before_relaxation": {"source": "a measured one from the Crystallography Open Database", "space_group": "C2/c", "cell": {"a": 13.147, "b": 8.95, "c": 12.378, "beta": 108.09}, "sites": [["Li", "4e", 0, 0.0722, 0.25], ["H", "8f", 0.0252, 0.4074, 0.1307], ["H", "8f", 0.0279, 0.2805, 0.4605], ["H", "8f", 0.0897, 0.3406, 0.0513], ["H", "8f", 0.1232, 0.0192, 0.0167], ["H", "8f", 0.1709, 0.3446, 0.2932], ["H", "8f", 0.1904, 0.1072, 0.949], ["H", "8f", 0.2108, 0.3369, 0.6026], ["H", "8f", 0.2344, 0.2753, 0.213], ["H", "8f", 0.2413, 0.0414, 0.2994], ["H", "8f", 0.2448, 0.0263, 0.533], ["C", "8f", 0.0393, 0.3171, 0.0928], ["C", "8f", 0.1781, 0.0096, 0.9786], ["C", "8f", 0.1822, 0.2528, 0.2537], ["C", "8f", 0.2236, 0.1301, 0.3378], ["O", "8f", 0.0473, 0.1548, 0.6856], ["O", "8f", 0.0813, 0.3426, 0.8245], ["O", "8f", 0.084, 0.2051, 0.1756], ["O", "8f", 0.1428, 0.094, 0.387], ["Cl", "4e", 0, 0.7484, 0.25]]}}, "measured": ["Measured at 173 K: a = 13.147 Å, b = 8.950 Å, c = 12.378 Å and β = 108.09° (Henderson et al., The Journal of Physical Chemistry A, 2004; COD 1506807). The relaxed volume is 7.8% smaller. In the measured cell, the relaxed fractional coordinates put every atom but H within 0.22 Å of its measured place, and every H within 0.38 Å. A measured place of H is often rough, above all where it was found with X-rays, which hardly see H and put it too near the atom that it is bonded to."], "notes_on_the_results": {"notes": ["Its volume ends 8% smaller than in the measured structure from which it began. The calculation leaves out thermal and zero-point expansion.", "Through its 6 O, Li shares an edge with 1 Cl. Through its 4 O, Cl shares an edge with 1 Li. That count leaves out C.", "The strongest bonds, judged by their lengths, form separate LiH₂₀C₈O₈Cl groups, and the shortest contact between those is H–H at 2.11 Å. Between atoms other than H it is C–O at 3.32 Å.", "No moments survive from a start with parallel spins.", "The band gap is indirect, from a point near k = (0.5, 0, −0.39) to Γ. At their nearest, the two edges' k-points lie 0.29 Å⁻¹ apart. The least direct gap lies at a point near k = (0, 0.17, 0). Here k is in the reciprocal axes of the conventional cell."]}, "run_times": {"relaxation_and_ground_state": ["The learned potential PET-MAD, first guess at the structure, which DFT may not use (76 atoms): 36 s on 4 vCPUs (AMD EPYC).", "r²SCAN+rVV10 single point (76 atoms, 18 k-points, spin-polarised): 11 s on 16 vCPUs (AMD EPYC).", "r²SCAN+rVV10 relaxation, 3 runs (76 atoms): from 8 s (18 k-points, 2 steps) to 37 s (18 k-points, 13 steps) on 16 vCPUs (AMD EPYC), summing to 57 s.", "r²SCAN+rVV10 single point with band energies, 2 runs (76 atoms, 18 k-points): 10 s (bands at 30 k-points) and 41 s (bands at 51 k-points) on 16 vCPUs.", "Together these used 34 vCPU-minutes."]}}